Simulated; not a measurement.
{"formula": "Sr2MgPt4Sn3", "space_group": "P-4m2", "property": "Mössbauer parameters", "of": {"nucleus": "119Sn"}, "method": {"name": "r²SCAN", "program": "dft", "known_error": "In our tests its isomer shifts missed 27 measured ones by 0.12 mm/s on average, and its splittings were typically a quarter off, and too large for tin(II)."}, "notes": ["The parameters are for atoms at rest. Velocities are for the γ ray of 23.87 keV. The splitting has the sign of eQVzz, for the excited level's tabulated quadrupole moment Q of −132 mb (Stone, IAEA, INDC(NDS)-0833, 2021). A site's number counts its element's sites in the structure's order.", "The isomer shift is against CaSnO₃ or SnO₂, from the density at the nucleus by a straight line that is fitted to the measured shifts of 27 sites. How well it ranks similar crystals hasn't been tested.", "Spin–orbit coupling is left out, which can move the gradients at and beside Pt and Sn. In our tests it moved some heavy elements' by next to nothing, and Bi's in Bi₂Se₃ by over half."], "structure": {"cell": {"a": 4.592, "c": 10.83}, "sites": [["Sr", "2g", 0, 0.5, 0.2566], ["Mg", "1a", 0, 0, 0], ["Pt", "1c", 0.5, 0.5, 0.5], ["Pt", "1d", 0, 0, 0.5], ["Pt", "2g", 0, 0.5, 0.8699], ["Sn", "1b", 0.5, 0.5, 0], ["Sn", "2g", 0, 0.5, 0.6262]], "relaxed_in": "r²SCAN", "starting_structure": "a calculated one from the Alexandria database"}, "values": {"sites": {"Sn1": {"isomer_shift_mm_per_s": 1.63, "quadrupole_splitting_mm_per_s": 0.17, "Vzz_1e21_V_per_m2": -2.11, "asymmetry": 0, "Vzz_axis": "along c"}, "Sn2": {"isomer_shift_mm_per_s": 1.65, "quadrupole_splitting_mm_per_s": 0.23, "Vzz_1e21_V_per_m2": -2.78, "asymmetry": 0.16, "Vzz_axis": "along c (towards a neighbouring Pt)"}}, "mean_isomer_shift_mm_per_s": 1.64}, "ground_state": {"method": "r²SCAN", "program": "dft", "energy_above_hull_meV_per_atom": 26, "magnetic_order": "none"}, "notes_on_the_results": {"notes": ["By Löwdin's projections, Sn1's valence shell holds 1.43 s and 3.10 p electrons, of which the p orbital along the axis of Vzz holds 1.01 electrons, and the two across it 1.04 each on average; Sn2's valence shell holds 1.37 s and 2.82 p electrons, of which the p orbital along the axis of Vzz holds 0.93 electrons, and the two across it 0.95 each on average. These counts move charge from anions to cations, so they compare only between sites with like neighbours, and to about 0.03 electron. In our tests an imbalance of under 0.2 electron followed the gradient poorly. In a few test crystals an s electron was worth about +3.6 mm/s of shift, and a p electron −0.4."]}, "run_times": {"this_property": ["r²SCAN single point with electric field gradients (10 atoms, 1,690 k-points): 33 s on 16 vCPUs (AMD EPYC).", "r²SCAN single point with electric field gradients (10 atoms, 784 k-points): 56 s on 4 vCPUs (AMD EPYC).", "r²SCAN single point (10 atoms, 384 k-points): 41 s on 4 vCPUs (AMD EPYC).", "Together these used 15 vCPU-minutes."]}}